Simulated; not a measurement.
{"formula": "Cr2B", "space_group": "C2/m", "property": "optical response and colour of a metal", "method": {"name": "r²SCAN", "program": "dft", "known_error": "In our tests on 21 metals, its reflectance near 633 nm missed the measured one by 4 percentage points in the median, but by 19 to 28 in copper, TiN and AuAl₂, and in an earlier test by 38 in VN."}, "notes": ["The spectrum is that of independent particles, without local fields or spin–orbit coupling. The free electrons' damping isn't calculated, but taken as 0.1 eV. The transitions between bands are smeared by 0.1 eV, and their lifetimes, which would smooth peaks and dips, are left out.", "A reflectance is a flat surface's at normal incidence, and the colour is that of its mirror reflection in daylight. They and ε are means over polarisations. The film is free-standing and has that mean ε, and the sunlight is AM1.5G. The sphere is far smaller than the wavelength, and a value for a range is a mean over photon energy. The dip is the lowest clear local minimum from 390 to 750 nm, and its place is only rough.", "The lowest plasmon is taken as the first energy at which ε₁ rises through zero with an ε₂ under 2, or under 5 if that zero is sharp.", "The remaining notes are on the crystal's structure and ground state.", "r²SCAN puts the magnetic metals Cr, Fe and Co too low in energy beside many of their compounds, so one that has been made can seem unstable, most of all where that element is among its competing phases."], "structure": {"cell": {"a": 7.956, "b": 2.882, "c": 5.905, "beta": 124.25}, "sites": [["Cr", "4i", 0.0883, 0, 0.3615], ["Cr", "4i", 0.332, 0, 0.9287], ["B", "4i", 0.3755, 0, 0.3458]], "relaxed_in": "r²SCAN", "starting_structure": "a calculated one from the Alexandria database"}, "values": {"unscreened_plasma_energy_of_free_electrons_eV": 3.78, "least_unscreened_plasma_energy_over_polarisations_eV": 3.28, "polarisation_of_plasmon_and_onset": "in the direction in which the crystal conducts best", "lowest_plasmon_eV": null, "interband_onset_eV": null, "reflectance_percent": {"450 nm": 59, "550 nm": 59, "633 nm": 59, "650 nm": 59}, "permittivity_at_633_nm": {"ε1": 6.0, "ε2": 32}, "dip_in_reflectance": {"wavelength_nm": 410, "reflectance_percent": 56}, "interband_ε2": {"0.5 eV": 89, "0.75 eV": 63, "1 eV": 42, "1.25 eV": 31, "1.5 eV": 32, "2 eV": 32, "3 eV": 23, "5 eV": 11}, "colour_CIELAB": {"L*": 81, "a*": -1, "b*": 1, "C*": 1}, "sunlight_absorbed_by_an_opaque_piece_percent": 39, "daylight_through_a_10_nm_film_percent": 13, "width_of_hyperbolic_range_eV": 0.0, "absorption_of_a_small_sphere_in_water_um2_per_um3": {"400 to 700 nm": 9.2, "700 to 1350 nm": 4.0}, "mean_interband_ε2_from_800_to_2500_nm": 48}, "ground_state": {"method": "r²SCAN", "program": "dft", "energy_above_hull_meV_per_atom": 115, "magnetic_order": "none"}, "notes_on_the_results": {"notes": ["The free electrons' plasma energy is 3.78 eV (4.3 at 19° from c, 3.8 at 15° from a and 3.3 along b). The plasmon is given for light polarised in the direction in which the crystal conducts best. That polarisation's ε₁ first rises through zero at 1.12 eV, but with an ε₂ of 33 that is too damped to count as a plasmon. That polarisation has no plasmon up to 24 eV.", "For light polarised in the direction in which the crystal conducts best, the ε₂ of the transitions between bands is already over 1 at 0.3 eV, the lowest energy that is looked at, so no onset is given.", "At 633 nm, depending on the polarisation, the reflectance runs from 56 to 62%, a contrast of 6 points.", "The absorption of a small sphere of it in water has no strong, clear peak between 0.5 and 5 eV, but rises to 48 μm² per μm³ by 5 eV. The sphere's plasmon needs ε₁ near −3.5 and a small ε₂.", "From 2.19 eV to 2.78 eV, ε₁ is negative for one polarisation and positive for another, and that is the widest of several such stretches. But to count as hyperbolic it has to be larger in size than ε₂ in both, and no such range is 0.05 eV wide. Within that stretch it comes nearest at 2.52 eV, where ε is −5.6 + 26i along b and 5.5 + 29i at 7° from a.", "The remaining notes are on the crystal's structure and ground state.", "Another structure of this formula, one from the Materials Project in space group Fddd, lies 56 meV per atom below the crystal."]}, "run_times": {"this_property": ["r²SCAN single point with independent-particle optics (6 atoms, 1,080 k-points, 540-point k-mesh for the optics, 74 bands, k·p interpolation between the k-points): 62 s on 4 vCPUs (AMD EPYC)."]}}